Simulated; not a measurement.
{"formula": "Pt2Al3", "space_group": "P-3m1", "property": "relaxed structure and ground state", "method": {"name": "RPBE", "program": "dft", "in_general": "The crystal is relaxed with density functional theory in a plane-wave PAW code, using RPBE, a GGA functional, with spin. DFT starts from a learned potential's guess (PET-MAD or PET-OMat) where that lies near the starting structure, and from the starting structure too where the guess goes far. A few collinear magnetic orders are tried wherever a moment survives, and the relaxation keeps the starting symmetry unless such an order lowers it. All this is at 0 K, for perfectly ordered crystals, without zero-point energy, spin–orbit coupling, a Hubbard U or long-range dispersion forces."}, "values": {"volume_Å3_per_atom": 16.58, "density_g_per_cm3": 9.44, "formation_energy_eV_per_atom": -0.98, "band_gap_eV": 0.0, "magnetic_order": "none"}, "structure": {"cell": {"a": 4.265, "c": 5.261}, "sites": [["Pt", "2d", "1/3", "2/3", 0.1673], ["Al", "1a", 0, 0, 0], ["Al", "2d", "1/3", "2/3", 0.6469]], "relaxed_in": "RPBE", "starting_structure": "a calculated one from the Materials Project", "before_relaxation": {"space_group": "P-3m1", "cell": {"a": 4.207, "c": 5.189}, "sites": [["Pt", "2d", "1/3", "2/3", 0.1661], ["Al", "1a", 0, 0, 0], ["Al", "2d", "1/3", "2/3", 0.6468]]}}, "notes_on_the_results": {"notes": ["Relaxed Pt₂Al₃: space group P-3m1, 5 atoms in the primitive cell, 16.58 Å³ per atom, 9.44 g/cm³", "Neighbours: Pt has 8 Al at 2.52 to 2.74 Å. Al1 has 6 Pt at 2.62 Å and 6 Al at 3.08 Å. Al2 has 5 Pt (1 at 2.52, 3 at 2.65 and 1 at 2.74 Å) and 6 Al (3 at 2.91 and 3 at 3.08 Å). The shortest Pt–Pt distance is 3.03 Å.", "Formation energy: −0.980 eV per atom, from fcc Pt (space group Fm-3m) and fcc Al (space group Fm-3m).", "Magnetism: no moments. No lower state came from starting with parallel spins.", "Band gap (RPBE): none, so it is a metal. The density of states at the Fermi level, averaged over about 0.1 eV, is 0.18 per eV per atom."]}, "run_times": {"this_calculation": ["RPBE single point, 5 runs (5 atoms): from 3 s (144 k-points, spin-polarised) to 5 s (1,152 k-points) on 4 vCPUs (AMD EPYC), summing to 20 s.", "RPBE relaxation, 2 runs (5 atoms): 6 s (525 k-points, 5 steps) and 7 s (1,152 k-points, 4 steps) on 4 vCPUs (AMD EPYC).", "RPBE single point with band energies (5 atoms, 486 k-points, bands at 330 k-points): 7 s on 4 vCPUs (AMD EPYC).", "Together these used 2.7 vCPU-minutes."]}}